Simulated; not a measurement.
{"formula": "Cu2Al2Te3S", "space_group": "C2", "property": "point defect", "of": {"defect": "Te vacancy", "site": ["Te", "2a", 0, 0.7277, 0]}, "method": {"name": "DD-RSH-CAM supercell at one k-point, with the atoms held where r²SCAN+rVV10 left them after a search in PBEsol, and corrected for its size", "program": "VASP 6.6.1, with our DFT code for the band gap and the permittivities, our DFT code for the step to the valence-band top, and pydefect 0.10.1 for the correction", "known_error": "Seven anion vacancies' levels were 0.2 eV from measured ones on average. Any check of this hybrid's levels against measurement, here or in the notes, used r²SCAN's step from the supercell's highest filled level to the valence-band top. None was repeated with the hybrid's own step, which is used here. That step is calculated in our DFT code, and is taken to be the same in VASP."}, "notes": ["Only the nearest neighbours are listed, so longer bonds may be left out.", "The remaining notes are on the crystal's structure and ground state.", "r²SCAN+rVV10 puts Cu's and Ag's filled d levels too high, so such a compound's gap is typically 0.6 to 1.1 eV too narrow, and can close."], "caution": "Some of these results are doubtful; see the notes after them.", "structure": {"cell": {"a": 12.879, "b": 5.823, "c": 5.836, "beta": 116.21}, "sites": [["Cu", "4c", 0.1137, 0, 0.8369], ["Al", "4c", 0.1178, 0.4522, 0.387], ["Te", "2a", 0, 0.7277, 0], ["Te", "4c", 0.2496, 0.7212, 0.7611], ["S", "2b", 0, 0.229, 0.5]], "relaxed_in": "r²SCAN+rVV10", "starting_structure": "a calculated one from the Open Quantum Materials Database"}, "values": {"host_band_gap_eV": 2.47, "stable_charges": [2, 0, -1, -2], "further_charges_may_be_stable": true, "transition_levels": [{"charges": "+2/0", "above_valence_band_eV": 0.55, "below_conduction_band_eV": 1.91}, {"charges": "0/-1", "above_valence_band_eV": null, "below_conduction_band_eV": null}, {"charges": "-1/-2", "above_valence_band_eV": null, "below_conduction_band_eV": null}]}, "ground_state": {"method": "r²SCAN+rVV10", "program": "our DFT code", "energy_above_hull_meV_per_atom": 33, "magnetic_order": "none"}, "notes_on_the_results": {"notes": ["Charges from +2 to −4 were calculated, in a supercell of 48 atoms whose images lie 10.9 Å apart. There, at one mean-value k-point, away from Γ, VASP relaxed 22 defect structures with PBEsol, and then, with r²SCAN+rVV10, the best at each charge that the defect held. A relaxation stops, often at its first step in the second functional, once it is predicted to gain under 4 meV more in the first or 8 meV in the second, and that gain is counted. One that runs out of steps may have up to 50 meV left. The size correction (after Kumagai and Oba) uses a static permittivity of 9.6 to 10.1 by axis. Of two sites it is on the one that is lowest in PBEsol at a charge of +2. Its other charges were started only there, and on another site its levels may differ.", "VASP then ran DD-RSH-CAM on six of the defect's structures and on the perfect cell, with the atoms held. Those are the states that were stable in r²SCAN or might become so, and the hybrid hasn't tested any other charge. The valence-band top is the perfect cell's highest level, moved by DD-RSH-CAM's own step from its k-point to the true top, and the gap of 2.5 eV is DD-RSH-CAM's by our DFT code. These values leave out spin–orbit coupling, which narrows the ground state's gap by 0.07 eV. The step from the perfect cell's highest filled level to the valence-band top is 0.18 eV, by two DD-RSH-CAM runs in our DFT code on r²SCAN+rVV10's structures: the perfect supercell at its one k-point, and the crystal's own cell on a k-mesh. Having only one k-point shifts that level, usually downwards through the exact exchange, and counting the step from it cancels that error. DD-RSH-CAM's share of exact exchange falls from 100% at short range to 12% at long range, which is the inverse of the crystal's electronic permittivity, and is half way between at 0.4 Å. In our tests DD-RSH-CAM gives Cu₂O its measured gap, but makes those of CuCl, CuBr and CuI 0.5 to 0.8 eV too wide.", "As the Fermi level rises through the gap, the defect's charge seems to go from +2 to 0, then −1, then −2. (+2/0) lies 0.55 eV above the valence-band top and 1.91 eV below the conduction-band bottom. It takes more than one electron at once (negative U), and there the charge +1 lies 0.78 eV higher.", "At a charge of +2, one Al atom nearby moves 1.2 Å away from the site, and then has 1 S at 2.25 Å, 2 Te at 2.59 Å and 1 Cu at 2.62 Å, while one other Al atom moves 1.2 Å away from the site. At a charge of 0, its 2 nearest Cu (at first 2.61 Å away) move about 0.55 Å outwards, and its 2 nearest Al (at first 2.64 Å away) move about 0.5 Å inwards. At a charge of −1, with one unpaired electron and 67% of the atoms' spin on two Al, two Cu and two Te, one Cu atom nearby moves 1.7 Å towards the site, and then has 1 Cu at 2.35 Å, 2 Al at 2.52 to 2.72 Å and 1 Te at 2.69 Å, while one other Cu atom moves 1.6 Å towards the site. At a charge of −2, one Cu atom nearby moves 1.8 Å towards the site, and then has 1 Cu at 2.33 Å, 2 Al at 2.42 to 2.68 Å and 1 Te at 2.73 Å, while one other Cu atom moves 1.6 Å towards the site.", "The study in r²SCAN has these doubts, which the hybrid hasn't tested. A separate search, for the crystal's doping limits, found this defect lower, with a formation energy at the valence-band top of 3.67 eV at a charge of −1, though perhaps on another site. So a stable charge or a level may be missing or wrong here.", "The charge −1 is stable by only 0.02 eV, which is within this method's error, so it may not be stable at all.", "At some charges this defect may have a lower structure than the one that is described here, on this site or another. So the values that this is likeliest to change aren't given, and the others are for the structures that were found."]}, "run_times": {"this_property": ["Our DFT code, r²SCAN DFPT permittivity and Born charges with their ground state (8 atoms, 128 k-points, further k-points of its own for the field's response): 69 s on 16 vCPUs (AMD EPYC).", "Our DFT code, RPA@r²SCAN dielectric matrix at one q-point with its ground state (8 atoms, 4 k-points, 819 empty bands, 150 eV screening cutoff): 29 s on 16 vCPUs (Intel Xeon).", "Our DFT code, DD-RSH-CAM single point (8 atoms, 75 k-points): 2.6 min on 16 vCPUs (Intel Xeon).", "Our DFT code, DD-RSH-CAM's screened stand-in single point with band energies (8 atoms, 75 k-points, bands at 3 k-points): 2.0 min on 16 vCPUs (AMD EPYC).", "Our DFT code, r²SCAN single point, 2 runs (8 atoms): 8 s (48 k-points) and 55 s (200 k-points) on 4 vCPUs.", "Our DFT code, r²SCAN single point with band energies, 3 runs (8 atoms): from 7 s (48 k-points, bands at 20 k-points) to 31 s (48 k-points, bands at 106 k-points) on 4 vCPUs, summing to 51 s.", "Our DFT code, HSE06 single point with band energies (8 atoms, 75 k-points, bands at 3 k-points): 91 s on 16 vCPUs (AMD EPYC).", "Our DFT code, r²SCAN DFPT Γ-point phonons, permittivity and Born charges with their ground state (8 atoms, 128 k-points, further k-points of its own for the field's response): 1.9 min on 16 vCPUs (AMD EPYC).", "pydefect, finite-size charge corrections, 31 runs: 1 to 5 s each on 4 vCPUs (AMD EPYC), summing to 76 s.", "Our DFT code, DD-RSH-CAM single point of the perfect supercell for the step to the valence-band top (48 atoms, 1 k-point): 42 s on 16 vCPUs (Intel Xeon).", "Our DFT code, DD-RSH-CAM single point with band edges for the step to the valence-band top (8 atoms, 125 k-points): 62 s on 16 vCPUs (Intel Xeon).", "Its runs, timed or not, include those on the perfect crystal, and the semilocal search for the defect's structures."]}}